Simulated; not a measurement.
{"molecule": "MoSF3", "what": "The cross section and rate for the ionisation of trifluorosulfidomolybdenum by electrons, with its polarisability, in the gas", "formula": "F3MoS", "about": "Each species is calculated as one molecule in vacuum, in its lowest form found. Molecules are chosen to fill series, and some have never been made.", "series": ["The ions of MoSFₙ, in the gas"], "method": {"structure": "The lowest form found of the neutral, a doublet, from starts that the learned potential OrbMol-v2 proposed. It was relaxed in ωB97X-D3(BJ), in PySCF.", "cross_section": "The binary-encounter-Bethe (BEB) model of Kim and Rudd (Phys. Rev. A 50, 3954), a formula with no fitted constant, on the binding and kinetic energies of Hartree–Fock orbitals from PySCF 2.15.1. Those are in def2-TZVP. The level with the largest share (76%) of the orbital that ωB97X-D3(BJ)'s ion lacks is moved to ωB97M-V's vertical ionisation energy, as is any that lies above that, and the others keep Hartree–Fock's energies, which are often too deep. The rates depend strongly on those levels, so they're rougher than the peak. It's the total over all the ions that a collision gives, but leaves out excitation followed by autoionisation. Orbitals of like energies are listed together. Atoms beyond Ne have that basis uncontracted, and SBKJC core potentials, after Huo and Kim (Chem. Phys. Lett. 319, 576). Ionisation from those cores is left out.", "on_G₀W₀'s_levels": "The same sum, on ωB97X-D3(BJ)'s orbitals in that basis, with their binding energies from PySCF's G₀W₀ (density-fitted, by analytic continuation), and with no level moved. Each estimates a band of the photoelectron spectrum, without spin–orbit coupling, though beyond about 20 eV a real band often breaks up into satellites. Levels that DFT puts deeper than 40 eV only keep DFT's energies, and are marked so. A level's make-up is Löwdin's, in the free atoms' orbitals. Each spin has levels of its own, which only roughly stand for the ion's multiplets.", "dipole_and_polarisability": "ωB97M-V without its VV10 term, in PySCF, with all electrons in x2c-TZVPPall and diffuse functions. The polarisability is the electronic part alone, from the dipole in small static fields."}, "checks_against_measurements": ["On 1 measured peak cross section of a transition metal's compound, BEB on Hartree–Fock's levels is off by 0.30 Å² (2.0%), but that is too few to judge. BEB on G₀W₀'s levels is off by 9.7%.", "The rates, and the cross sections away from the peak, aren't checked.", "On 23 measured first photoelectron bands of transition metals' compounds (mostly closed shells), G₀W₀ is off by a mean of 0.25 eV (2.6%) and at most 0.7 eV, which passes the limit of 5% that was set beforehand. Their deeper levels aren't checked.", "On 16 measured polarisabilities (of hydrides, halides, three metallocenes and OsO4), ωB97M-V is off by a mean of 0.31 Å³ (3.6%), which passes the limit of 6% that was set beforehand, as do its trends. It had no case like this one, so this counts as unchecked."], "vertical_ionisation_energy_eV": {"ωB97M-V": 9.07, "PBE0-D3(BJ)": 8.99, "r²SCAN-D4": 8.65, "B2GP-PLYP-D3(BJ)": 8.46, "CCSD(T)": 8.76}, "Hartree–Fock_orbitals_[binding_eV,kinetic_eV,electrons]": [[10.8, 41.6, 1, "moved to the ionisation energy"], [12.4, 23.1, 1], [12.7, 63.6, 1], [13.6, 34.7, 1], [13.8, 24.3, 1], [13.8, 29.7, 1], [14.2, 55.4, 1], [17.4, 82.9, 3], [17.8, 83.3, 4], [18.3, 78.5, 3], [18.9, 78.8, 4], [19.3, 75.9, 3], [19.8, 72.1, 1], [25.0, 16.7, 1], [27.1, 15.7, 1], [42.3, 106.5, 5], [42.8, 106.1, 1], [53.4, 51.0, 3], [56.7, 50.4, 3], [84.9, 33.2, 1], [87.6, 32.9, 1], [715.6, 1013.4, 6]], "BEB_cross_section_Å²": {"10 eV": 0.0658, "12 eV": 0.211, "15 eV": 0.714, "20 eV": 2.08, "30 eV": 5.0, "50 eV": 7.85, "70 eV": 8.9, "100 eV": 9.25, "200 eV": 8.11, "500 eV": 5.19, "1000 eV": 3.26}, "its_peak": {"eV": 98, "Å²": 9.25}, "BEB_rate_coefficient_for_Maxwellian_electrons_m³_per_s": {"kT = 2 eV": {"value": 1.3e-16, "with_the_methods'_highest_and_lowest_ionisation_energies": [1.3e-16, 1.8e-16]}, "kT = 3 eV": {"value": 1.1e-15, "with_the_methods'_highest_and_lowest_ionisation_energies": [1.1e-15, 1.3e-15]}, "kT = 5 eV": {"value": 8.1e-15, "with_the_methods'_highest_and_lowest_ionisation_energies": [8.1e-15, 8.8e-15]}, "kT = 10 eV": {"value": 4.9e-14, "with_the_methods'_highest_and_lowest_ionisation_energies": [4.9e-14, 5.1e-14]}}, "on_G₀W₀'s_levels": {"G₀W₀_levels_[binding_eV,kinetic_eV,electrons,make-up]": [[9.0, 58.6, 1, "45% Mo 4d, 36% S 3p"], [11.2, 29.9, 1, "70% S 3p"], [11.4, 34.4, 2, "66% S 3p"], [11.8, 41.6, 1, "51% S 3p, 29% Mo 4d"], [12.6, 36.0, 2, "64% S 3p"], [15.3, 85.6, 4, "98% F 2p"], [15.6, 83.6, 3, "96% F 2p"], [16.0, 78.3, 2, "88% F 2p"], [16.6, 75.8, 5, "78% F 2p"], [16.9, 78.3, 3, "77% F 2p"], [17.3, 78.1, 1, "74% F 2p, 21% Mo 4d"], [21.5, 15.9, 2, "83% S 3s"], [36.4, 108.3, 6, "90% F 2s"], [48.8, 50.4, 3, "95% Mo 4p", "DFT's"], [49.6, 50.3, 3, "96% Mo 4p", "DFT's"], [76.2, 33.2, 2, "97% Mo 4s", "DFT's"], [674.5, 1012.9, 6, "100% F 1s", "DFT's"]], "BEB_cross_section_Å²": {"10 eV": 0.0572, "12 eV": 0.27, "15 eV": 1.16, "20 eV": 3.27, "30 eV": 6.77, "50 eV": 9.93, "70 eV": 11.0, "100 eV": 11.3, "200 eV": 9.66, "500 eV": 6.08, "1000 eV": 3.79}, "its_peak": {"eV": 92, "Å²": 11.3}, "BEB_rate_coefficient_for_Maxwellian_electrons_m³_per_s": {"kT = 2 eV": 1.9e-16, "kT = 3 eV": 1.7e-15, "kT = 5 eV": 1.2e-14, "kT = 10 eV": 6.7e-14}, "agreement": "Its first level, at 8.98 eV, is 1% below ωB97M-V's vertical ionisation energy. Its peak is 22% above that on Hartree–Fock's levels, and its rate at kT = 3 eV is 51% above theirs."}, "in_ωB97M-V": {"dipole_moment_D": 0.39, "mean_polarisability_Å³": 8.93}, "atoms_in_ωB97X-D3(BJ)_Å": "Mo 0.000 0.000 0.000; S 0.531 -1.859 -0.749; F -1.764 0.337 0.397; F 0.395 1.209 -1.329; F 0.871 0.165 1.612", "run_times": ["ωB97X-D3(BJ) relaxations of a neutral species, with its vibrations, and its single points in four functionals and with spin–orbit coupling, and its ions at that structure, its Hartree–Fock orbitals and its dipole in small fields, in PySCF (5 atoms): 930 s on 4 vCPUs (AMD EPYC).", "ωB97X-D3(BJ) single points of a neutral and its cation, with the neutral's Hartree–Fock orbitals and G0W0 levels, in PySCF (5 atoms): 89 s on 4 vCPUs (Intel Xeon)."]}